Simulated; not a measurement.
{"series": "Selective deposition: a molecule's loss from a layer of SiMe₂(nBu)(NMe₂) [butyl(dimethylamino)dimethylsilane] on each surface, by H₂ [hydrogen]", "what_changes": "the surface", "about": "These values are gathered from the members' own records, and the series may have further members that aren't given here. A pair of members is compared in the methods that have both. The methods disagree on it if two put it in opposite orders, each by more than any stated margin, and it's otherwise too close to tell if one is within that margin. Signs are counted likewise. A percentage is null where the mean size is within the margin. Agreement between methods doesn't show that they're right.", "quantities": [{"quantity": "the energy of the fastest reaction's top, from the reactants, in eV", "methods_and_checks": ["Each member is the first loss from one small, full layer, of a molecule from its better-held half (or of the nearest pairs, for a disulfide). A molecule's going back as it came is left out of the losses by heat. Which sorts were searched depends on what lies near those molecules, such as a proton of the face's, so a difference between members may be their packings' doing. A lower path, or another reaction altogether, may exist. Plane-wave PAW DFT on slabs in the DFT code. Learned potentials proposed the structures, r²SCAN+rVV10 converged them, and any other method is a single point on those. Energies have no zero-point terms. The fastest of the searched reactions is taken for each member, by transition-state theory at 250 °C and 10 Pa, so its sort can change along the series. No rate can exceed the gas's collisions with a site. A star marks what is bound to the surface, and an amorphous face is one small patch, whose sites may not be typical. A product can fall back until its by-product leaves, or until a further step uses it up, which is assumed to take a second. An H atom that splits off an arriving molecule on a metal is assumed not to return. This method's transition states missed our check against measurements: r²SCAN+rVV10 put 18 of 19, mostly of small molecules on silicon and metals, lower against the gas than experiments do, and was off by 0.38 eV on average (76% of their mean size, or 3.7 decades in a rate at 250 °C), and rev-vdW-DF2 by 0.30 eV (59%). A second check judged r²SCAN+rVV10's mean errors by pass marks that we fixed beforehand. Its measurements are mostly of small molecules, and its desorptions mostly of weakly bound ones, near 200 K. The 55 free-energy barriers to desorption from metals were 22% off, mostly too high, which passes, but is no better than guessing one value for all (rev-vdW-DF2 was 30% off, mostly too low, and misses). Without Au and Ag r²SCAN+rVV10's error is 32%, which would miss. The 31 on bare oxides and graphite were 18% off, which passes (rev-vdW-DF2 was 29% off, and misses). The 20 prefactors of desorption were 1.5 decades off, mostly too high, which only just passes, but is no better than guessing one value for all. The 16 free-energy barriers to a first reaction on metals were 26% off, mostly too low, which misses (rev-vdW-DF2 was 26% off, mostly too low, and misses). The 14 free-energy barriers to a layer's decomposition on metals were 51% off, mostly too high, which misses, and is no better than guessing one value for all (rev-vdW-DF2 was 50% off, and misses). The worst was four times too high, in a perfect layer that left its fragments no free site, and 3 more layers gave no value. The 10 chances that a precursor reacts at a collision were 4.2 decades off, too high in 8, which misses, and is no better than guessing one value for all (rev-vdW-DF2 was 4.0 decades off, too high in 8, and misses). About half of those references are our estimates from the dose that saturates a face, whereas the calculation is for its best site. The 12 chances that H₂ or CH₄ reacts at a collision with a metal were 1.6 decades off, too high in 12, which passes (rev-vdW-DF2 was 1.0 decades off, too high in 10, and passes). The 43 full layers' densities were 27% off, which misses. On metals the outcome was right for 42 of 43 molecules that react on heating, and 18 of 27 that leave whole, which misses. Another 5 of its slowest cases hadn't ended. No rate was checked for a precursor of Mo, Ru or Hf, on a native oxide, or for any precursor on a layer. These are calculated steps on ideal slabs, and no forecast of whether or where a film grows, even where the methods agree. A rule that we built on such steps called 22 of 50 published cases of selective deposition rightly (44%), where always saying “no selectivity” gets 25."], "members": [{"member": "amorphous Al₂O₃ with 7.2 OH per nm²", "note": "C₆H₁₅OSi* + H₂ → C₆H₁₆OSi + H*. In r²SCAN+rVV10 its products lie 0.45 eV above that top, which can matter more to its rate. The layer is crowded, in that its weakest molecule gains 0.4 eV less than a lone one in r²SCAN+rVV10. Any one molecule's loss can relieve that, so a fast loss may only thin the layer.", "r²SCAN+rVV10": 1.79, "rev-vdW-DF2": 1.78, "optB88-vdW": 1.85, "HSE06-D3(BJ)": 1.75, "ωB97M-V": 1.85}, {"member": "amorphous SiO₂ with 4.1 OH per nm²", "note": "C₆H₁₅Si* + H₂ → C₆H₁₆Si + H*.", "r²SCAN+rVV10": 2.49, "rev-vdW-DF2": 2.4, "optB88-vdW": 2.44, "HSE06-D3(BJ)": 2.49, "ωB97M-V": 2.62}, {"member": "methylated amorphous SiO₂ (a model of SiOCH), with 2.8 Si–CH₃ and 1.4 OH per nm²", "note": "C₆H₁₅Si* + H₂ → C₆H₁₆Si + H*.", "r²SCAN+rVV10": 2.55, "rev-vdW-DF2": 2.46, "optB88-vdW": 2.52, "HSE06-D3(BJ)": 2.55, "ωB97M-V": 2.67}], "agreement": {"margin": 0.03, "all methods": {"on_each_member's_sign": {"agree": 3, "disagree": 0}, "on_each_pair's_order": {"agree": 3, "disagree": 0}}, "rev-vdW-DF2 against r²SCAN+rVV10": {"on_each_member's_sign": {"agree": 3, "disagree": 0}, "on_each_pair's_order": {"agree": 3, "disagree": 0}, "mean_difference": -0.0633, "mean_absolute_difference_as_percent_of_the_mean_size": 2.8, "mean_absolute_difference_in_changes_between_members_as_percent_of_their_mean_size": 10.5}, "optB88-vdW against r²SCAN+rVV10": {"on_each_member's_sign": {"agree": 3, "disagree": 0}, "on_each_pair's_order": {"agree": 3, "disagree": 0}, "mean_difference": -0.00667, "mean_absolute_difference_as_percent_of_the_mean_size": 2.0, "mean_absolute_difference_in_changes_between_members_as_percent_of_their_mean_size": 14.5}, "HSE06-D3(BJ) against r²SCAN+rVV10": {"on_each_member's_sign": {"agree": 3, "disagree": 0}, "on_each_pair's_order": {"agree": 3, "disagree": 0}, "mean_difference": -0.0133, "mean_absolute_difference_as_percent_of_the_mean_size": 0.6, "mean_absolute_difference_in_changes_between_members_as_percent_of_their_mean_size": 5.3}, "ωB97M-V against r²SCAN+rVV10": {"on_each_member's_sign": {"agree": 3, "disagree": 0}, "on_each_pair's_order": {"agree": 3, "disagree": 0}, "mean_difference": 0.103, "mean_absolute_difference_as_percent_of_the_mean_size": 4.5, "mean_absolute_difference_in_changes_between_members_as_percent_of_their_mean_size": 9.2}}}, {"quantity": "the fastest reaction's barrier from the bound molecule, in eV", "methods_and_checks": ["Each member is the first loss from one small, full layer, of a molecule from its better-held half (or of the nearest pairs, for a disulfide). A molecule's going back as it came is left out of the losses by heat. Which sorts were searched depends on what lies near those molecules, such as a proton of the face's, so a difference between members may be their packings' doing. A lower path, or another reaction altogether, may exist. Plane-wave PAW DFT on slabs in the DFT code. Learned potentials proposed the structures, r²SCAN+rVV10 converged them, and any other method is a single point on those. Energies have no zero-point terms. The fastest of the searched reactions is taken for each member, by transition-state theory at 250 °C and 10 Pa, so its sort can change along the series. No rate can exceed the gas's collisions with a site. A star marks what is bound to the surface, and an amorphous face is one small patch, whose sites may not be typical. A product can fall back until its by-product leaves, or until a further step uses it up, which is assumed to take a second. An H atom that splits off an arriving molecule on a metal is assumed not to return. This method's transition states missed our check against measurements: r²SCAN+rVV10 put 18 of 19, mostly of small molecules on silicon and metals, lower against the gas than experiments do, and was off by 0.38 eV on average (76% of their mean size, or 3.7 decades in a rate at 250 °C), and rev-vdW-DF2 by 0.30 eV (59%). A second check judged r²SCAN+rVV10's mean errors by pass marks that we fixed beforehand. Its measurements are mostly of small molecules, and its desorptions mostly of weakly bound ones, near 200 K. The 55 free-energy barriers to desorption from metals were 22% off, mostly too high, which passes, but is no better than guessing one value for all (rev-vdW-DF2 was 30% off, mostly too low, and misses). Without Au and Ag r²SCAN+rVV10's error is 32%, which would miss. The 31 on bare oxides and graphite were 18% off, which passes (rev-vdW-DF2 was 29% off, and misses). The 20 prefactors of desorption were 1.5 decades off, mostly too high, which only just passes, but is no better than guessing one value for all. The 16 free-energy barriers to a first reaction on metals were 26% off, mostly too low, which misses (rev-vdW-DF2 was 26% off, mostly too low, and misses). The 14 free-energy barriers to a layer's decomposition on metals were 51% off, mostly too high, which misses, and is no better than guessing one value for all (rev-vdW-DF2 was 50% off, and misses). The worst was four times too high, in a perfect layer that left its fragments no free site, and 3 more layers gave no value. The 10 chances that a precursor reacts at a collision were 4.2 decades off, too high in 8, which misses, and is no better than guessing one value for all (rev-vdW-DF2 was 4.0 decades off, too high in 8, and misses). About half of those references are our estimates from the dose that saturates a face, whereas the calculation is for its best site. The 12 chances that H₂ or CH₄ reacts at a collision with a metal were 1.6 decades off, too high in 12, which passes (rev-vdW-DF2 was 1.0 decades off, too high in 10, and passes). The 43 full layers' densities were 27% off, which misses. On metals the outcome was right for 42 of 43 molecules that react on heating, and 18 of 27 that leave whole, which misses. Another 5 of its slowest cases hadn't ended. No rate was checked for a precursor of Mo, Ru or Hf, on a native oxide, or for any precursor on a layer. These are calculated steps on ideal slabs, and no forecast of whether or where a film grows, even where the methods agree. A rule that we built on such steps called 22 of 50 published cases of selective deposition rightly (44%), where always saying “no selectivity” gets 25."], "members": [{"member": "amorphous Al₂O₃ with 7.2 OH per nm²", "note": "C₆H₁₅OSi* + H₂ → C₆H₁₆OSi + H*. In r²SCAN+rVV10 its products lie 0.45 eV above that top, which can matter more to its rate. The layer is crowded, in that its weakest molecule gains 0.4 eV less than a lone one in r²SCAN+rVV10. Any one molecule's loss can relieve that, so a fast loss may only thin the layer.", "r²SCAN+rVV10": 1.88, "rev-vdW-DF2": 1.83, "optB88-vdW": 1.93, "HSE06-D3(BJ)": 1.83, "ωB97M-V": 1.99}, {"member": "amorphous SiO₂ with 4.1 OH per nm²", "note": "C₆H₁₅Si* + H₂ → C₆H₁₆Si + H*.", "r²SCAN+rVV10": 2.53, "rev-vdW-DF2": 2.42, "optB88-vdW": 2.51, "HSE06-D3(BJ)": 2.53, "ωB97M-V": 2.69}, {"member": "methylated amorphous SiO₂ (a model of SiOCH), with 2.8 Si–CH₃ and 1.4 OH per nm²", "note": "C₆H₁₅Si* + H₂ → C₆H₁₆Si + H*.", "r²SCAN+rVV10": 2.58, "rev-vdW-DF2": 2.5, "optB88-vdW": 2.58, "HSE06-D3(BJ)": 2.6, "ωB97M-V": 2.71}], "agreement": {"margin": 0.03, "all methods": {"on_each_member's_sign": {"agree": 3, "disagree": 0}, "on_each_pair's_order": {"agree": 2, "disagree": 0, "too_close_to_tell": 1}}, "rev-vdW-DF2 against r²SCAN+rVV10": {"on_each_member's_sign": {"agree": 3, "disagree": 0}, "on_each_pair's_order": {"agree": 3, "disagree": 0}, "mean_difference": -0.08, "mean_absolute_difference_as_percent_of_the_mean_size": 3.4, "mean_absolute_difference_in_changes_between_members_as_percent_of_their_mean_size": 8.6}, "optB88-vdW against r²SCAN+rVV10": {"on_each_member's_sign": {"agree": 3, "disagree": 0}, "on_each_pair's_order": {"agree": 3, "disagree": 0}, "mean_difference": 0.01, "mean_absolute_difference_as_percent_of_the_mean_size": 1.0, "mean_absolute_difference_in_changes_between_members_as_percent_of_their_mean_size": 10.0}, "HSE06-D3(BJ) against r²SCAN+rVV10": {"on_each_member's_sign": {"agree": 3, "disagree": 0}, "on_each_pair's_order": {"agree": 3, "disagree": 0}, "mean_difference": -0.01, "mean_absolute_difference_as_percent_of_the_mean_size": 1.0, "mean_absolute_difference_in_changes_between_members_as_percent_of_their_mean_size": 10.0}, "ωB97M-V against r²SCAN+rVV10": {"on_each_member's_sign": {"agree": 3, "disagree": 0}, "on_each_pair's_order": {"agree": 2, "disagree": 0, "too_close_to_tell": 1}, "mean_difference": 0.133, "mean_absolute_difference_as_percent_of_the_mean_size": 5.7, "mean_absolute_difference_in_changes_between_members_as_percent_of_their_mean_size": 7.1}}}, {"quantity": "the fastest reaction's effective free-energy barrier G at 250 °C and 10 Pa, in eV, such that its rate for a site is (kT/h) exp(−G/kT)", "methods_and_checks": ["Each member is the first loss from one small, full layer, of a molecule from its better-held half (or of the nearest pairs, for a disulfide). A molecule's going back as it came is left out of the losses by heat. Which sorts were searched depends on what lies near those molecules, such as a proton of the face's, so a difference between members may be their packings' doing. A lower path, or another reaction altogether, may exist. Plane-wave PAW DFT on slabs in the DFT code. Learned potentials proposed the structures, r²SCAN+rVV10 converged them, and any other method is a single point on those. Energies have no zero-point terms. The fastest of the searched reactions is taken for each member, by transition-state theory at 250 °C and 10 Pa, so its sort can change along the series. No rate can exceed the gas's collisions with a site. A star marks what is bound to the surface, and an amorphous face is one small patch, whose sites may not be typical. A product can fall back until its by-product leaves, or until a further step uses it up, which is assumed to take a second. An H atom that splits off an arriving molecule on a metal is assumed not to return. This method's transition states missed our check against measurements: r²SCAN+rVV10 put 18 of 19, mostly of small molecules on silicon and metals, lower against the gas than experiments do, and was off by 0.38 eV on average (76% of their mean size, or 3.7 decades in a rate at 250 °C), and rev-vdW-DF2 by 0.30 eV (59%). A second check judged r²SCAN+rVV10's mean errors by pass marks that we fixed beforehand. Its measurements are mostly of small molecules, and its desorptions mostly of weakly bound ones, near 200 K. The 55 free-energy barriers to desorption from metals were 22% off, mostly too high, which passes, but is no better than guessing one value for all (rev-vdW-DF2 was 30% off, mostly too low, and misses). Without Au and Ag r²SCAN+rVV10's error is 32%, which would miss. The 31 on bare oxides and graphite were 18% off, which passes (rev-vdW-DF2 was 29% off, and misses). The 20 prefactors of desorption were 1.5 decades off, mostly too high, which only just passes, but is no better than guessing one value for all. The 16 free-energy barriers to a first reaction on metals were 26% off, mostly too low, which misses (rev-vdW-DF2 was 26% off, mostly too low, and misses). The 14 free-energy barriers to a layer's decomposition on metals were 51% off, mostly too high, which misses, and is no better than guessing one value for all (rev-vdW-DF2 was 50% off, and misses). The worst was four times too high, in a perfect layer that left its fragments no free site, and 3 more layers gave no value. The 10 chances that a precursor reacts at a collision were 4.2 decades off, too high in 8, which misses, and is no better than guessing one value for all (rev-vdW-DF2 was 4.0 decades off, too high in 8, and misses). About half of those references are our estimates from the dose that saturates a face, whereas the calculation is for its best site. The 12 chances that H₂ or CH₄ reacts at a collision with a metal were 1.6 decades off, too high in 12, which passes (rev-vdW-DF2 was 1.0 decades off, too high in 10, and passes). The 43 full layers' densities were 27% off, which misses. On metals the outcome was right for 42 of 43 molecules that react on heating, and 18 of 27 that leave whole, which misses. Another 5 of its slowest cases hadn't ended. No rate was checked for a precursor of Mo, Ru or Hf, on a native oxide, or for any precursor on a layer. These are calculated steps on ideal slabs, and no forecast of whether or where a film grows, even where the methods agree. A rule that we built on such steps called 22 of 50 published cases of selective deposition rightly (44%), where always saying “no selectivity” gets 25."], "members": [{"member": "amorphous Al₂O₃ with 7.2 OH per nm²", "note": "C₆H₁₅OSi* + H₂ → C₆H₁₆OSi + H*. In r²SCAN+rVV10 its products lie 0.45 eV above that top, which can matter more to its rate. In r²SCAN+rVV10 that rate is 10^-15.4 s⁻¹. The layer is crowded, in that its weakest molecule gains 0.4 eV less than a lone one in r²SCAN+rVV10. Any one molecule's loss can relieve that, so a fast loss may only thin the layer.", "r²SCAN+rVV10": 2.95, "rev-vdW-DF2": 2.95, "optB88-vdW": 3.02, "HSE06-D3(BJ)": 2.92, "ωB97M-V": 3.02}, {"member": "amorphous SiO₂ with 4.1 OH per nm²", "note": "C₆H₁₅Si* + H₂ → C₆H₁₆Si + H*. In r²SCAN+rVV10 that rate is 10^-22.5 s⁻¹.", "r²SCAN+rVV10": 3.69, "rev-vdW-DF2": 3.59, "optB88-vdW": 3.63, "HSE06-D3(BJ)": 3.69, "ωB97M-V": 3.81}, {"member": "methylated amorphous SiO₂ (a model of SiOCH), with 2.8 Si–CH₃ and 1.4 OH per nm²", "note": "C₆H₁₅Si* + H₂ → C₆H₁₆Si + H*. In r²SCAN+rVV10 that rate is 10^-22.5 s⁻¹.", "r²SCAN+rVV10": 3.69, "rev-vdW-DF2": 3.6, "optB88-vdW": 3.66, "HSE06-D3(BJ)": 3.69, "ωB97M-V": 3.81}], "agreement": {"margin": 0.05, "all methods": {"on_each_member's_sign": {"agree": 3, "disagree": 0}, "on_each_pair's_order": {"agree": 2, "disagree": 0, "too_close_to_tell": 1}}, "rev-vdW-DF2 against r²SCAN+rVV10": {"on_each_member's_sign": {"agree": 3, "disagree": 0}, "on_each_pair's_order": {"agree": 2, "disagree": 0, "too_close_to_tell": 1}, "mean_difference": -0.0633, "mean_absolute_difference_as_percent_of_the_mean_size": 1.8, "mean_absolute_difference_in_changes_between_members_as_percent_of_their_mean_size": 13.5}, "optB88-vdW against r²SCAN+rVV10": {"on_each_member's_sign": {"agree": 3, "disagree": 0}, "on_each_pair's_order": {"agree": 2, "disagree": 0, "too_close_to_tell": 1}, "mean_difference": -0.00667, "mean_absolute_difference_as_percent_of_the_mean_size": 1.5, "mean_absolute_difference_in_changes_between_members_as_percent_of_their_mean_size": 17.6}, "HSE06-D3(BJ) against r²SCAN+rVV10": {"on_each_member's_sign": {"agree": 3, "disagree": 0}, "on_each_pair's_order": {"agree": 2, "disagree": 0, "too_close_to_tell": 1}, "mean_difference": -0.01, "mean_absolute_difference_as_percent_of_the_mean_size": 0.3, "mean_absolute_difference_in_changes_between_members_as_percent_of_their_mean_size": 4.1}, "ωB97M-V against r²SCAN+rVV10": {"on_each_member's_sign": {"agree": 3, "disagree": 0}, "on_each_pair's_order": {"agree": 2, "disagree": 0, "too_close_to_tell": 1}, "mean_difference": 0.103, "mean_absolute_difference_as_percent_of_the_mean_size": 3.0, "mean_absolute_difference_in_changes_between_members_as_percent_of_their_mean_size": 6.8}}}]}